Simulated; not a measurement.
{"material": "amorphous Zn₅₃Ga₃₉Sn₈ oxide", "nominal_atomic_percent": {"Ga": 17.14, "O": 56.04, "Sn": 3.52, "Zn": 23.3}, "how_its_cells_were_made": "The learned potential PET-MAD-S 1.6 cooled 6 melts of about 99 atoms (starting temperature 2700 to 3500 K) at 58 to 77 K/ps, with its pressure corrected to DFT's, to 45% of their starting temperature, and then to 300 K in a few ps. VASP, in r²SCAN+rVV10 without spin, then relaxed each glass's atoms and volume at 0 K. Springs kept the hot anions from pairing. So fast a quench leaves more disorder than a real glass has, and the composition may really crystallise or unmix.", "cell": "Number 2 of 6. One cell's values scatter about the glass's.", "atoms_in_the_cell": {"Ga": 16, "O": 55, "Sn": 4, "Zn": 23}, "structure": {"method": "A learned potential's quench, last relaxed in r²SCAN+rVV10 by our DFT code.", "cubic_cell_side_angstrom": 10.604, "positions_angstrom": {"Ga": [[8.52, 1.97, 7.03], [4.5, 8.79, 0.74], [0.83, 5.14, 10.54], [7.73, 9.73, 10.29], [5.59, 6.89, 9.49], [1.48, 8.22, 2.73], [3.08, 0.3, 1.65], [4.88, 8.62, 6.9], [1.95, 0.18, 4.88], [10.07, 10.0, 8.65], [5.18, 4.64, 5.4], [9.73, 5.74, 2.49], [0.65, 2.52, 5.36], [1.39, 3.0, 2.07], [2.44, 7.72, 9.8], [2.76, 10.41, 8.32]], "O": [[5.07, 6.94, 7.75], [10.59, 1.74, 1.97], [3.33, 9.3, 9.8], [8.65, 6.05, 6.64], [3.4, 5.01, 5.58], [6.66, 5.41, 9.53], [10.41, 8.6, 7.11], [9.34, 0.47, 10.26], [2.39, 1.85, 0.82], [5.37, 3.56, 6.84], [0.43, 4.02, 4.33], [8.71, 6.67, 1.23], [8.58, 9.69, 4.27], [3.65, 8.0, 5.66], [10.01, 3.15, 6.59], [9.3, 0.37, 7.34], [5.5, 3.55, 3.91], [1.37, 9.01, 4.41], [0.8, 3.18, 9.76], [5.05, 3.03, 10.0], [8.58, 4.74, 3.51], [2.45, 2.06, 5.6], [4.79, 0.11, 0.92], [1.1, 10.5, 9.24], [7.95, 3.58, 0.62], [6.0, 6.17, 4.75], [0.15, 0.85, 4.72], [9.06, 8.56, 9.46], [2.17, 7.28, 8.05], [7.38, 1.58, 5.76], [3.35, 1.57, 8.64], [2.57, 4.66, 0.48], [2.72, 3.78, 3.06], [0.99, 6.25, 5.74], [0.06, 4.41, 1.51], [1.07, 7.03, 0.21], [0.54, 6.63, 3.12], [3.07, 6.71, 3.1], [5.46, 8.4, 2.44], [2.03, 10.09, 6.63], [0.05, 9.27, 1.93], [10.02, 5.51, 9.26], [8.15, 3.06, 8.47], [6.49, 8.74, 6.04], [5.77, 5.61, 1.69], [2.74, 0.87, 3.34], [5.52, 0.65, 3.95], [2.86, 4.24, 8.2], [6.88, 0.54, 9.55], [8.03, 1.53, 2.69], [2.79, 9.08, 1.73], [6.29, 8.35, 10.4], [4.04, 6.98, 10.59], [4.58, 10.18, 7.72], [7.85, 9.63, 1.56]], "Sn": [[1.63, 8.1, 6.24], [2.99, 3.14, 9.84], [9.38, 0.03, 2.7], [1.98, 5.38, 4.19]], "Zn": [[8.4, 5.3, 10.34], [7.28, 7.07, 5.96], [8.06, 1.95, 10.14], [6.73, 5.1, 3.23], [3.8, 5.73, 1.57], [4.62, 7.6, 4.01], [3.37, 5.87, 7.38], [6.83, 2.17, 4.06], [0.49, 1.29, 10.54], [6.29, 3.82, 8.44], [6.85, 10.39, 5.19], [3.95, 2.27, 3.91], [5.06, 0.75, 9.39], [10.13, 3.73, 8.42], [7.01, 7.59, 1.63], [10.03, 8.1, 0.52], [9.79, 5.08, 5.49], [6.17, 10.41, 2.38], [9.63, 7.03, 8.0], [6.05, 4.1, 0.58], [9.04, 3.08, 2.15], [9.72, 9.95, 5.75], [3.53, 2.83, 7.0]]}}, "density": {"method": "The volume that VASP's r²SCAN+rVV10 gave after the learned potential's quench.", "known_error": "It was 4% from the measured density (root mean square) in 45 oxide glasses and dense films.", "g_per_cm3": 5.53}, "thermal_conductivity": {"method": "Calculated by the harmonic theory of Allen and Feldman, in r²SCAN+rVV10 without spin, by our plane-wave PAW DFT code. That relaxed the cell's atoms again at its volume, to 0.003 eV/Å, and found its force constants by perturbation theory, at 500 eV and Γ. They were interpolated to 4×4×4 wavevectors, with the long-ranged forces of the Born charges. A mode's diffusivity sums its couplings to the others by the heat flux, and we gave that sum's delta function a Gaussian's standard deviation of 1 meV, which is four spacings of the lower half of the modes. The modes have Bose–Einstein statistics, and the structure is frozen at every temperature. Anharmonicity, the long free paths of sound waves, any electrons' heat and a film's interfaces are left out.", "known_error": "It usually reads low, and it failed its check on films. For about 55 bulk oxide glasses at room temperature, it gave a median 0.8 of the measured value, and 0.65 to 1.1 for eight in ten. About a quarter of those were measured as diffusivities, which we multiplied by our own heat capacities. For 19 oxide and nitride films the median was 0.8 too, but that range was 0.5 to 1.6, and it predicted the changes between one laboratory's films no better than assuming none. In–Zn and In–Ga–Zn oxides read 0.45 to 0.75, and no oxide of Hf or Zr could be checked. Other temperatures are nearly unchecked, and the cold values can be much lower still, as Si₃N₄'s was at 100 K.", "cautions": ["Some of these results are doubtful; see the notes after them."], "at_300_k_w_per_m_k": 0.814, "along_x_y_and_z_at_300_k_w_per_m_k": [0.801, 0.847, 0.793], "by_temperature_w_per_m_k": {"100 K": 0.479, "150 K": 0.618, "200 K": 0.71, "250 K": 0.771, "300 K": 0.814, "400 K": 0.865, "500 K": 0.892, "600 K": 0.909}, "notes_on_the_results": {"cautions": ["In this cell, some interpolated modes away from Γ are imaginary, and are left out."]}}, "dielectric_response": {"method": "Perturbation theory in r²SCAN+rVV10 by our DFT code, on a shifted 2×2×2 mesh, with the ions' part from the harmonic modes at Γ. One soft mode can dominate that part in a cell.", "known_error": "These weren't themselves checked against measurements. In 356 oxide cells both constants were a median 2% above those of a method in VASP, whose static constant erred by about 25% against measured oxides. That one was 1.6 to 1.8 times too high for five of nine films with much La or Zr, and only 0.4 to 0.6 of the four highest measured constants, those of Nb₂O₅, SrTa₂O₆, LaLuO₃ and a bismuth borate.", "electronic_dielectric_constant": 3.9, "static_dielectric_constant": 17.0, "mean_born_charges_e": {"Ga": 2.91, "O": -2.02, "Sn": 3.98, "Zn": 2.11}}, "run_times": ["r²SCAN+rVV10 relaxation, perturbation theory with a field and Allen–Feldman sums in our DFT code (98 atoms): 727 s on 16 vCPUs (AMD EPYC)."]}